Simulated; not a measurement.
{"material": "amorphous Sb₅₅Te₃₅Se₁₀", "nominal_atomic_percent": {"Sb": 55.0, "Se": 10.0, "Te": 35.0}, "how_its_cells_were_made": "A learned potential (a NEP) cooled 6 melts of about 100 atoms (starting temperature 1200 K) at 0.7 to 6.3 K/ps, under 0.3 GPa, and another, PET-MAD, annealed them. VASP, in r²SCAN+rVV10 without spin, then relaxed each glass's atoms and volume at 0 K. The melts were cooled under a load, which was chosen to bring six trial glasses near their measured densities. So fast a quench leaves more disorder than a real glass has, and the composition may really crystallise or unmix.", "remarks": ["Some of these results are doubtful; see the notes after them."], "cell": "Number 1 of 5. One cell's values scatter about the glass's.", "atoms_in_the_cell": {"Sb": 56, "Se": 10, "Te": 36}, "structure": {"method": "A learned potential's quench, last relaxed in r²SCAN+rVV10 by our DFT code.", "cubic_cell_side_angstrom": 15.133, "positions_angstrom": {"Sb": [[1.12, 8.26, 0.94], [10.13, 10.89, 9.7], [7.6, 3.47, 5.34], [13.36, 11.06, 13.42], [13.61, 14.22, 3.78], [13.36, 3.17, 4.59], [2.75, 8.78, 13.66], [6.4, 0.62, 12.7], [12.31, 5.79, 5.08], [3.38, 5.9, 8.34], [4.13, 3.22, 2.96], [13.92, 8.2, 14.01], [8.66, 8.66, 11.0], [13.54, 4.81, 14.67], [3.47, 13.79, 14.55], [2.69, 12.93, 11.01], [4.36, 2.43, 10.58], [10.97, 14.89, 2.82], [7.53, 5.49, 10.6], [10.35, 3.06, 8.26], [7.69, 7.85, 14.87], [6.29, 4.62, 1.59], [6.97, 13.06, 3.36], [8.16, 1.34, 9.19], [4.7, 0.73, 6.03], [1.01, 13.58, 7.67], [10.13, 13.67, 13.31], [3.11, 7.93, 3.42], [9.69, 12.71, 4.24], [0.56, 1.54, 0.91], [2.91, 9.78, 7.53], [10.69, 1.27, 12.47], [1.22, 11.41, 3.9], [1.3, 3.58, 2.82], [8.02, 14.8, 14.96], [6.88, 8.56, 8.48], [11.55, 7.79, 12.33], [12.37, 9.76, 2.93], [5.21, 0.42, 3.14], [12.54, 2.31, 0.8], [10.99, 6.99, 9.13], [5.97, 10.57, 4.68], [13.26, 0.09, 6.54], [0.17, 2.86, 6.78], [14.33, 7.16, 6.71], [12.51, 14.01, 10.08], [4.38, 4.67, 12.42], [5.68, 12.6, 8.29], [6.33, 3.51, 8.8], [2.01, 2.7, 13.77], [4.79, 3.61, 5.73], [7.55, 5.95, 3.83], [11.12, 7.03, 1.51], [10.76, 5.62, 14.08], [10.19, 11.32, 1.73], [13.33, 0.85, 13.6]], "Se": [[1.14, 9.01, 4.87], [3.26, 14.44, 8.68], [4.54, 10.54, 9.57], [0.81, 11.14, 8.49], [4.77, 6.63, 10.77], [1.81, 7.87, 8.97], [15.1, 14.54, 9.88], [1.86, 14.81, 12.77], [12.03, 13.22, 7.65], [4.36, 12.23, 6.01]], "Te": [[13.39, 5.5, 8.8], [6.79, 12.35, 0.65], [11.85, 9.17, 7.16], [9.03, 13.32, 10.55], [6.89, 9.75, 12.95], [3.88, 10.51, 2.55], [1.73, 11.4, 13.44], [5.42, 13.14, 12.0], [7.91, 10.92, 7.21], [12.6, 1.76, 9.33], [9.91, 4.8, 2.7], [0.01, 10.83, 1.42], [1.92, 14.42, 1.8], [10.34, 8.78, 4.86], [1.65, 1.23, 4.99], [1.4, 5.35, 5.96], [13.68, 6.29, 2.65], [2.03, 3.72, 9.63], [7.12, 4.26, 13.11], [13.35, 11.62, 4.89], [10.76, 10.03, 13.98], [10.28, 4.51, 10.85], [9.82, 2.46, 14.88], [12.93, 10.88, 10.57], [14.39, 3.28, 12.4], [1.89, 5.03, 0.32], [5.13, 7.12, 0.67], [0.72, 7.5, 12.14], [11.07, 1.64, 5.58], [12.16, 13.56, 0.54], [7.57, 0.06, 6.75], [8.64, 6.53, 7.41], [8.22, 9.17, 2.24], [4.71, 1.42, 14.86], [4.98, 7.76, 5.8], [7.67, 1.84, 2.98]]}}, "density": {"method": "The volume that VASP's r²SCAN+rVV10 gave after the learned potential's quench.", "known_error": "It was about 4% under the measured density in 32 chalcogenide glasses and films.", "g_per_cm3": 5.85}, "thermal_conductivity": {"method": "Calculated by the harmonic theory of Allen and Feldman, in r²SCAN+rVV10 without spin, by our plane-wave PAW DFT code. That relaxed the cell's atoms again at its volume, to 0.003 eV/Å, and found its force constants by perturbation theory, at 300 eV and Γ. They were interpolated to 4×4×4 wavevectors. The long-ranged forces of the Born charges are left out in this cell, where the filled and empty levels at that k-point, which may be a defect's, lie within 0.5 eV, and the levels there are smeared by 0.05 eV. A mode's diffusivity sums its couplings to the others by the heat flux, and we gave that sum's delta function a Gaussian's standard deviation of 0.27 meV, which is four spacings of the lower half of the modes. The modes have Bose–Einstein statistics, and the structure is frozen at every temperature. Anharmonicity, the long free paths of sound waves, any electrons' heat and a film's interfaces are left out.", "known_error": "It usually reads low, and it failed its check on changes. For about 35 chalcogenide glasses and films at room temperature, it gave a median of about 0.75 of the measured value, and 0.6 to 1.15 for eight in ten. Most bulk selenides read about 0.7, as did Ge₂Sb₂Te₅, the best-measured film, while one laboratory's films and two Te-rich glasses mostly read high. It followed the changes among bulk Ge–Ga–Se glasses, but among like tellurides it did worse than assuming none. Other temperatures are unchecked, and many such glasses soften or crystallise below 600 K.", "cautions": ["Some of these results are doubtful; see the notes after them."], "at_300_k_w_per_m_k": 0.151, "along_x_y_and_z_at_300_k_w_per_m_k": [0.153, 0.145, 0.155], "by_temperature_w_per_m_k": {"100 K": 0.142, "150 K": 0.147, "200 K": 0.149, "250 K": 0.15, "300 K": 0.151, "400 K": 0.152, "500 K": 0.152, "600 K": 0.152}, "notes_on_the_results": {"cautions": ["In this cell, some interpolated modes away from Γ are imaginary, and are left out."]}}, "notes_on_the_results": {"remarks": ["4 of the 6 melts showed Bragg peaks at first, and ended amorphous only when cooled again, faster.", "1 of the 6 melts ended with crystallites or stacked layers, and is left out."]}, "run_times": ["r²SCAN+rVV10 relaxation, perturbation theory and Allen–Feldman sums in our DFT code (102 atoms): 4,361 s on 16 vCPUs (Intel Xeon)."]}